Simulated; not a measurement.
{"formula": "Na3Y2MoO6", "space_group": "C2/m", "property": "orbital make-up of the electronic states", "method": {"name": "r²SCAN+U (U = 2.7 eV on Mo), with Löwdin's projections of the states", "program": "our DFT code", "known_error": "In our tests on eleven compounds of Cr to Ni, VASP's U, which acts on other orbitals than our DFT code's, gave the d states 1 to 9 points more of the valence edge, in one made the lowest empty state another band's, and moved the d states' centre up by up to 0.4 eV and the anion's p down by up to 0.6 in the five where those were compared, while another choice of orbitals often changes a share by 10 to 60% of itself."}, "notes": ["Our DFT code projects the states on free atoms' orbitals, made orthogonal by Löwdin's method, and our own script averages over energy, so counts and shares are approximate.", "A shell's centre is the mean energy of the middle 80% of its filled states, over all its element's atoms, and its marks are the means around their 10% and 90% points. Its count includes its share of the bonds, so a formally empty shell has one too.", "What a shell has below the lowest energy that is counted, as in the 2s bands of N, O and F, is left out, so its count can be short.", "Energies are from the valence-band top, and states are counted down to −12 eV. A shell may have gaps between its marks, so its centre is a mean and needn't be a level. Weight in a distant band can pull a mark far out, and the centre too.", "The U lowers the filled states of the shell that it acts on and raises the empty ones, so these figures depend on its size.", "The shares of the highest filled and the lowest empty state are means over any states that are degenerate with them. Those within 0.3 eV can differ, since a flatter band nearby can outweigh that state.", "The rest of the states lies in shells that aren't named, such as most elements' outer s, or in no orbital, as between the atoms. Most metals' empty p shells aren't projected on, so their neighbours' counts and shares take in part of that weight.", "The d shell of Y is wide enough to take in part of the neighbours' states, so its weight in the filled states can be too high.", "The remaining notes are on the crystal's structure and ground state.", "The gap in r²SCAN+U may be too narrow, but a U on Mo or W can also open a gap in a crystal that is really a metal.", "r²SCAN+U can choose the wrong magnetic order, or give one to a crystal that really has none."], "values": {"filled_shells": {"Y 4d": {"electrons_per_atom": 1.3, "centre_eV": -3.47, "lower_mark_eV": -4.6, "upper_mark_eV": -2.3}, "Mo 4d": {"electrons_per_atom": 4.1, "centre_eV": -2.48, "lower_mark_eV": -4.8, "upper_mark_eV": -0.1}, "O 2p": {"electrons_per_atom": 5.1, "centre_eV": -2.89, "lower_mark_eV": -4.2, "upper_mark_eV": -1.7}}, "shares_within_0.3_eV_of_the_valence_band_top_percent": {"Mo 4d": 54, "O 2p": 40, "Y 4d": 2, "the rest": 4}, "shares_within_0.3_eV_of_the_conduction_band_bottom_percent": {"Mo 4d": 40, "Y 4d": 40, "O 2p": 13, "the rest": 7}, "shares_of_the_highest_filled_state_percent": {"Mo 4d": 51, "O 2p": 45, "Y 4d": 1, "the rest": 4}, "shares_of_the_lowest_empty_state_percent": {"Y 4d": 44, "Mo 4d": 39, "O 2p": 12, "the rest": 6}}, "structure": {"cell": {"a": 5.751, "b": 9.965, "c": 5.795, "beta": 109.12}, "sites": [["Na", "2a", 0, 0, 0], ["Na", "4g", 0, 0.3407, 0], ["Y", "4h", 0, 0.167, 0.5], ["Mo", "2d", 0, 0.5, 0.5], ["O", "4i", 0.2471, 0, 0.712], ["O", "8j", 0.2321, 0.3388, 0.714]], "relaxed_in": "r²SCAN+U (U = 2.7 eV on Mo)", "starting_structure": "a calculated one from the Alexandria database"}, "ground_state": {"method": "r²SCAN+U", "program": "our DFT code", "energy_above_hull_meV_per_atom": 22, "magnetic_order": "antiferromagnetic"}, "run_times": {"this_property": ["Our DFT code, r²SCAN+U single point with density of states (24 atoms, 75 k-points, 605-point k-mesh for the density of states, spin-polarised): 2.2 min on 16 vCPUs (Intel Xeon)."]}}